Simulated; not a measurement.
{"formula": "TlBiCl4", "space_group": "C2/c", "property": "refractive index and optical absorption", "method": {"name": "r²SCAN+rVV10 by independent particles, moved to HSE06's gap, without excitons, local fields, phonons or spin–orbit coupling", "program": "dft", "known_error": "In our tests on 54 crystals with direct gaps over 1.2 eV, it missed the refractive index measured below the gap by 3% on average, while Abbe numbers were about a quarter too high, and absorption near the edge was often only half the measured."}, "notes": ["If p, d or f levels of Tl and Bi form a band edge, spin–orbit coupling mixes them, which can brighten a weak or forbidden transition, though not one that parity forbids, and can shrink the spread between polarisations.", "The onsets share the error of HSE06's gap. In our tests on ten halides of Tl or Pb, HSE06 without spin–orbit coupling missed the measured gap by 0.3 eV on average, either way.", "In our tests on five halides of Tl or Pb, HSE06's gap with the coupling was 0.4 to 1.0 eV narrower than the measured one.", "Coordinates of k are in the reciprocal axes of the conventional cell.", "The remaining notes are on the crystal's structure and ground state.", "Without spin–orbit coupling, the gap in r²SCAN+rVV10 of a compound of Pb, Bi or Po can be far wider than the real one, as it is in PbTe and Bi₂Te₃.", "With spin–orbit coupling a gap in r²SCAN+rVV10 is usually too narrow, so it needn't be nearer the real one than the gap without."], "caution": "Some of these results are doubtful; see the notes after them.", "structure": {"cell": {"a": 7.14, "b": 18.545, "c": 6.088, "beta": 104.69}, "sites": [["Tl", "4e", 0, 0.1849, 0.25], ["Bi", "4e", 0, 0.4268, 0.25], ["Cl", "8f", 0.2249, 0.451, 0.6758], ["Cl", "8f", 0.2413, 0.3276, 0.1872]], "relaxed_in": "r²SCAN+rVV10", "starting_structure": "a calculated one from the Open Quantum Materials Database"}, "values": {"refractive_index_at_long_wavelengths": 2.02, "electronic_permittivity": 4.06, "refractive_index_at_589_nm": 2.09, "refractive_index_at_589_nm_by_polarisation": {"at 12° from c": 2.03, "at 27° from a": 2.09, "along b": 2.15}, "birefringence_at_long_wavelengths": 0.11, "birefringence_at_589_nm": 0.125, "abbe_number": 18, "onset_of_direct_absorption_at_1_per_μm_eV": 4.27, "onset_above_band_gap_eV": 0.24, "onset_of_direct_absorption_at_10_per_μm_eV": 4.55, "direct_absorption_at_589_nm_per_μm": 0, "efficiency_of_an_ideal_solar_cell_0.5_μm_thick_by_direct_absorption_percent": 0.0}, "ground_state": {"method": "r²SCAN+rVV10", "program": "dft", "energy_above_hull_meV_per_atom": 64, "magnetic_order": "none"}, "notes_on_the_results": {"notes": ["Every transition is moved up by 0.56 eV, which makes the least direct gap 4.26 eV, as in HSE06. The band gap in HSE06 is 4.04 eV, and without phonons nothing is absorbed between the two.", "The transition across r²SCAN+rVV10's least direct gap, at a point near k = (0.52, 0, −0.05), is weak: its Kane energy 2|p|²/m is 0.48 eV, as a mean over polarisations. The first transition at that point whose mean Kane energy is 1 eV or more lies 0.67 eV higher.", "Some polarisation reaches 1 per μm at 4.26 eV, and at 4.52 eV all of them do, a spread of 0.26 eV. The first polarisation lies along b and the last at 32° from c, 90° apart.", "Up to 11 eV, the mean ε₂, smoothed by 0.1 eV, has a peak of 8.4 at 6.0 eV.", "Spin–orbit coupling, which is left out, narrows the least direct gap by 0.84 eV, and may move the onsets by as much.", "The remaining notes are on the crystal's structure and ground state.", "The crystal's relaxation moved far from the starting structure."]}, "run_times": {"this_property": ["HSE06 single point with band energies (12 atoms, 15 k-points, bands at 8 k-points): 13 s on 16 vCPUs (AMD EPYC 9R45).", "r²SCAN+rVV10 single point with independent-particle optics (12 atoms, 40 k-points, 124 bands, k·p interpolation between the k-points): 74 s on 4 vCPUs (Intel Xeon).", "r²SCAN+rVV10 single point with independent-particle optics (12 atoms, 40 k-points, 1 k-point for the optics, 33 empty bands): 39 s on 4 vCPUs (Intel Xeon).", "Together these used 11 vCPU-minutes."]}}